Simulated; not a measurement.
{"formula": "Ag2Ga2TeSe3", "space_group": "C2", "property": "band gap", "method": {"name": "HSE06, without phonons or spin–orbit coupling, but for the values that name the coupling", "program": "dft", "known_error": "In our tests on 80 compounds of Cu or Ag, HSE06 missed the measured gap by 0.35 eV on average, and was usually too narrow."}, "notes": ["The change that spin–orbit coupling makes to the gap is from HSE06 made self-consistent with it."], "structure": {"cell": {"a": 12.629, "b": 6.01, "c": 6.144, "beta": 117.71}, "sites": [["Ag", "4c", 0.1343, 0, 0.8754], ["Ga", "4c", 0.1276, 0.4748, 0.3867], ["Te", "2a", 0, 0.7146, 0], ["Se", "2b", 0, 0.2561, 0.5], ["Se", "4c", 0.251, 0.2306, 0.286]], "relaxed_in": "r²SCAN+rVV10", "starting_structure": "a calculated one from the Materials Project"}, "values": {"band_gap_eV": 1.37, "gap_type": "direct", "valence_top_at": "Γ", "conduction_bottom_at": "Γ", "least_direct_gap_eV": 1.37, "band_gap_with_spin_orbit_eV": 1.27, "least_direct_gap_with_spin_orbit_eV": 1.27}, "ground_state": {"method": "r²SCAN+rVV10", "program": "dft", "energy_above_hull_meV_per_atom": 12, "band_gap_eV": 0.82, "band_gap_with_spin_orbit_eV": 0.75, "magnetic_order": "none"}, "run_times": {"this_property": ["HSE06 single point with band energies (8 atoms, 75 k-points, bands at 2 k-points): 36 s on 16 vCPUs (AMD EPYC).", "HSE06 single point (8 atoms, 16 k-points): 23 s on 16 vCPUs (Intel Xeon).", "HSE06+SOC single point (8 atoms, 16 k-points): 35 s on 16 vCPUs (AMD EPYC).", "Together these used 25 vCPU-minutes."]}}